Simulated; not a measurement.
{"material": "amorphous SiO₂/largely crystalline HfO₂ with an oxide layer of 50% Lu and 50% Y", "family": "dipole layers between amorphous silica and largely crystalline hafnia", "design": {"dopant": "Lu", "codopant": "Y", "share": 50}, "added_cations_1e14_per_cm2": {"Lu": 3.63, "Y": 3.63}, "method": "Learned potentials made this structure. NEP89 quenched the two films, and PET-MAD relaxed them, and then, with every mass set to 25 u, melted the middle of the stack at 5000 K, held it at 3200 K for 4.5 ps, cooled it to 1400 K in 9 ps and then to 100 K, and relaxed it. r²SCAN at 500 eV (PAW, Γ point, dipole correction) then relaxed it for up to 12 steps, towards 0.12 eV/Å. Atoms tagged 0 stayed where the potentials put them, and those tagged 2 moved as one body. The undoped stacks' and crystalline oxides' values were calculated beforehand in the DFT code, with the same PAW files. A threshold shift is the vacuum step of a blank, which is the same stack with a layer of HfO₂, less this stack's.", "check_against_measurements": "This method missed its check: for six elements, differences between mean shifts were 0.32 V off, where 0.25 was allowed and predicting no change gives 0.44. That supports a large change's direction, and not its size. The other quantities are unchecked. No measured shift was compared for Lu. Measured with Y alone, in other stacks: −0.14 V for 0.1 nm of its oxide, and −0.22 V for 0.7 nm (Zheng et al., IEEE Transactions on Electron Devices, 2022).", "limits": "There is no silicon channel, gate metal or fixed charge, and the layer was put at the interface by hand. The potentials have no explicit long-range electrostatics. PET-MAD's energies favour large dipoles more than r²SCAN's do, so it probably exaggerates differences between layers. The slab's free faces can set its gap. The melt's height is fixed by an assumed volume for each oxide, which the added thickness mostly repeats.", "note": "This is one small glass. Its step scatters from glass to glass by 0.6 to 1.2 V, depending on the layer, so only the mean of many is a prediction. A state's shares are as the DFT code divides it among the atoms, and another division would give other shares.", "zero_of_the_shifts": "The blank only adds HfO₂ to HfO₂, which should shift nothing, yet its vacuum step lies 0.26 ± 0.05 V from that of the stack with no layer, for an unknown cause. So the zero of these shifts is unsure by about that much, and those from the blank were mostly more negative than the measured ones.", "threshold_shift_of_all_cells_V": {"mean": -0.373, "standard_error": 0.077, "cells": 128, "mean_from_the_stack_with_no_layer": -0.108}, "r2SCAN": {"vacuum_step_hafnia_less_silica_eV": -0.207, "slab_gap_eV": 4.008, "highest_filled_state_shares": {"O": 0.95, "Si": 0.0, "Hf": 0.05, "Y": 0.0, "Lu": 0.0}, "lowest_empty_state_shares": {"O": 0.67, "Si": 0.11, "Hf": 0.07, "Y": 0.05, "Lu": 0.11}, "threshold_shift_V": -1.337, "largest_force_left_eV_per_angstrom": 0.093, "dopants": {"Lu": {"effective_coordination_number": 5.02, "oxygen_bond_angstrom": 2.19, "share_of_its_oxygens_on_Si": 0.5, "share_of_its_oxygens_on_Hf": 0.44}, "Y": {"effective_coordination_number": 4.94, "oxygen_bond_angstrom": 2.238, "share_of_its_oxygens_on_Si": 0.45, "share_of_its_oxygens_on_Hf": 0.59}}, "Si_O_Si_bridges": 40, "oxygens_on_one_Si": 17, "O_O_bonds": 0}, "structure_from_the_learned_potentials": {"cell_angstrom": [10.5, 10.5, 29.0], "elements": "O Si Si Si O O O Si O O O O O O O Si O O Si Si O O Si O O Si O O Si O Si O Si O Si O O O Si O O O O O Si Si O O O Si O O O O Si O O Si O O O O O Si O Si O Si Si Si O O O O O Hf O Hf O O Hf Hf Hf Hf Hf O O O Hf O O O O Hf O Hf O O O O O O O O O O O O O Hf O Hf Hf O Hf Hf O O O O Hf Hf O O O Hf O O Hf O Hf Hf Hf O O O Hf O O O O Hf O O O Y O Y O O O Y O Y O O Lu Lu O O Lu O Lu O", "tags": "11101010011010101100010010001110100001111110111101101010100001010011101011112111111121212122222122121222122212212221111121112221112222112212212111111111111111111111", "positions_angstrom": [[10.454, 5.515, 10.299], [3.724, 9.8, 10.96], [1.323, 8.134, 11.065], [6.634, 8.382, 7.314], [6.075, 1.166, 13.828], [3.826, 2.789, 8.629], [9.556, 8.462, 14.076], [9.465, 2.589, 8.082], [0.504, 2.255, 7.618], [4.191, 3.315, 13.666], [10.28, 8.1, 10.563], [0.215, 10.23, 7.576], [4.281, 0.485, 10.012], [9.564, 5.928, 5.895], [7.1, 9.655, 12.33], [0.152, 10.073, 5.94], [3.048, 4.682, 11.671], [7.636, 4.04, 10.822], [8.408, 1.641, 5.645], [4.251, 2.934, 7.09], [5.741, 6.997, 7.316], [8.6, 0.594, 14.019], [5.97, 5.375, 7.237], [7.142, 5.053, 6.173], [0.923, 5.551, 12.667], [5.689, 0.572, 5.907], [8.088, 7.968, 6.771], [10.138, 7.206, 8.205], [1.112, 2.222, 11.017], [1.382, 8.177, 12.684], [7.052, 5.318, 10.081], [8.391, 1.663, 7.28], [3.58, 3.217, 12.222], [6.766, 9.087, 8.756], [2.854, 0.858, 5.953], [1.548, 0.157, 5.281], [4.211, 0.313, 5.237], [1.201, 1.111, 9.822], [9.778, 6.796, 9.694], [6.046, 6.159, 11.023], [6.412, 2.009, 9.521], [10.36, 2.247, 12.01], [2.381, 2.061, 12.117], [4.683, 4.481, 6.79], [6.79, 6.944, 17.201], [7.283, 0.591, 12.966], [8.154, 6.57, 9.851], [9.083, 2.279, 9.62], [3.076, 2.492, 6.028], [7.686, 2.456, 10.44], [2.128, 6.698, 10.664], [6.43, 4.784, 8.673], [9.531, 9.804, 16.202], [9.149, 4.119, 7.686], [1.589, 6.759, 13.546], [2.651, 0.53, 7.563], [2.227, 9.312, 10.464], [9.586, 7.378, 6.672], [9.504, 0.503, 5.247], [8.792, 3.213, 5.246], [6.974, 1.133, 5.057], [4.696, 2.833, 11.127], [6.045, 9.573, 6.402], [4.795, 2.008, 9.747], [5.433, 1.809, 6.944], [8.686, 4.574, 6.192], [1.346, 3.666, 10.368], [9.669, 9.94, 14.585], [1.378, 5.153, 11.105], [1.196, 0.878, 8.197], [5.925, 3.912, 15.944], [10.424, 8.464, 5.774], [8.893, 2.263, 17.405], [1.303, 7.495, 20.24], [2.734, 8.14, 17.838], [5.152, 2.261, 15.157], [10.146, 1.227, 22.128], [10.045, 2.42, 13.961], [4.366, 5.054, 19.462], [9.03, 4.979, 19.457], [2.524, 0.194, 14.036], [0.144, 5.909, 18.971], [10.228, 8.983, 19.755], [6.679, 8.848, 19.784], [6.646, 5.006, 23.517], [3.776, 2.885, 17.902], [4.897, 8.958, 23.881], [1.002, 3.272, 14.907], [4.897, 7.59, 22.411], [3.658, 10.184, 12.517], [3.141, 3.755, 21.931], [6.646, 6.474, 22.122], [10.149, 3.755, 21.934], [10.145, 5.004, 23.52], [3.144, 1.226, 22.126], [5.241, 1.48, 18.597], [4.893, 3.708, 23.881], [1.398, 8.954, 23.883], [8.317, 2.601, 20.323], [10.145, 6.474, 22.126], [9.309, 0.057, 19.066], [1.398, 3.708, 23.893], [1.395, 0.897, 23.943], [8.396, 0.901, 23.942], [4.908, 8.028, 20.198], [8.392, 6.152, 23.94], [6.653, 3.753, 21.934], [4.897, 0.899, 23.935], [1.47, 2.401, 20.349], [4.896, 2.34, 22.41], [6.653, 9.003, 21.928], [3.016, 8.752, 19.642], [1.395, 7.589, 22.408], [1.394, 6.151, 23.941], [8.396, 7.591, 22.409], [1.509, 3.867, 16.745], [6.684, 0.216, 19.229], [1.12, 6.785, 15.069], [8.594, 3.469, 14.576], [6.754, 5.757, 18.338], [10.146, 10.251, 23.514], [3.088, 3.548, 19.841], [8.41, 7.951, 20.294], [1.148, 2.046, 17.524], [3.147, 6.475, 22.126], [6.648, 10.254, 23.513], [10.148, 9.004, 21.927], [3.911, 10.444, 18.696], [7.248, 4.215, 19.933], [4.752, 2.379, 20.346], [1.395, 2.342, 22.417], [8.398, 2.344, 22.415], [3.145, 10.251, 23.513], [8.401, 3.709, 23.892], [10.178, 7.707, 18.144], [10.392, 5.163, 17.018], [3.145, 5.003, 23.518], [6.649, 1.225, 22.123], [0.494, 0.412, 14.236], [4.897, 6.151, 23.944], [8.399, 8.958, 23.884], [4.91, 4.754, 17.577], [3.145, 9.003, 21.926], [5.282, 6.726, 16.621], [4.63, 8.453, 10.883], [2.248, 0.168, 17.29], [3.138, 5.072, 16.53], [8.135, 4.097, 16.547], [6.42, 3.291, 18.42], [1.612, 4.607, 18.835], [6.01, 1.151, 16.704], [6.825, 8.39, 10.691], [7.026, 8.438, 17.785], [3.244, 7.242, 15.97], [7.702, 1.642, 11.808], [1.408, 10.03, 19.344], [9.811, 7.447, 16.008], [4.107, 6.537, 11.749], [2.542, 9.328, 15.37], [7.941, 6.488, 16.16], [8.008, 0.382, 17.363], [3.242, 6.73, 13.648], [10.15, 2.033, 19.23], [3.333, 1.333, 15.413]]}, "structure_after_r2SCAN": {"cell_angstrom": [10.5, 10.5, 29.0], "elements": "O Si Si Si O O O Si O O O O O O O Si O O Si Si O O Si O O Si O O Si O Si O Si O Si O O O Si O O O O O Si Si O O O Si O O O O Si O O Si O O O O O Si O Si O Si Si Si O O O O O Hf O Hf O O Hf Hf Hf Hf Hf O O O Hf O O O O Hf O Hf O O O O O O O O O O O O O Hf O Hf Hf O Hf Hf O O O O Hf Hf O O O Hf O O Hf O Hf Hf Hf O O O Hf O O O O Hf O O O Y O Y O O O Y O Y O O Lu Lu O O Lu O Lu O", "tags": "11101010011010101100010010001110100001111110111101101010100001010011101011112111111121212122222122121222122212212221111121112221112222112212212111111111111111111111", "positions_angstrom": [[10.412, 5.495, 10.262], [3.662, 9.774, 10.99], [1.271, 8.104, 11.075], [6.634, 8.382, 7.314], [5.95, 1.15, 13.775], [3.826, 2.789, 8.629], [9.408, 8.378, 14.062], [9.465, 2.589, 8.082], [0.504, 2.255, 7.618], [4.077, 3.291, 13.691], [10.231, 8.081, 10.565], [0.215, 10.23, 7.576], [4.226, 0.469, 10.045], [9.564, 5.928, 5.895], [6.976, 9.633, 12.316], [0.152, 10.073, 5.94], [2.976, 4.645, 11.657], [7.605, 4.022, 10.836], [8.408, 1.641, 5.645], [4.251, 2.934, 7.09], [5.741, 6.997, 7.316], [8.457, 0.513, 14.046], [5.97, 5.375, 7.237], [7.142, 5.053, 6.173], [0.829, 5.502, 12.645], [5.689, 0.572, 5.907], [8.088, 7.968, 6.771], [10.138, 7.206, 8.205], [1.048, 2.192, 11.024], [1.285, 8.137, 12.695], [7.027, 5.303, 10.094], [8.391, 1.663, 7.28], [3.507, 3.182, 12.235], [6.766, 9.087, 8.756], [2.854, 0.858, 5.953], [1.548, 0.157, 5.281], [4.211, 0.313, 5.237], [1.162, 1.087, 9.817], [9.739, 6.788, 9.685], [5.999, 6.14, 11.01], [6.375, 1.99, 9.54], [10.304, 2.178, 12.023], [2.322, 2.031, 12.097], [4.683, 4.481, 6.79], [6.627, 6.798, 17.173], [7.178, 0.566, 12.956], [8.118, 6.557, 9.84], [9.052, 2.275, 9.612], [3.076, 2.492, 6.028], [7.66, 2.435, 10.45], [2.072, 6.672, 10.678], [6.43, 4.784, 8.673], [9.377, 9.684, 16.211], [9.149, 4.119, 7.686], [1.48, 6.702, 13.542], [2.651, 0.53, 7.563], [2.171, 9.286, 10.475], [9.586, 7.378, 6.672], [9.504, 0.503, 5.247], [8.792, 3.213, 5.246], [6.974, 1.133, 5.057], [4.648, 2.819, 11.151], [6.045, 9.573, 6.402], [4.76, 1.991, 9.777], [5.433, 1.809, 6.944], [8.686, 4.574, 6.192], [1.262, 3.633, 10.36], [9.524, 9.85, 14.595], [1.316, 5.119, 11.094], [1.196, 0.878, 8.197], [5.772, 3.769, 15.972], [10.424, 8.464, 5.774], [8.694, 2.105, 17.412], [1.074, 7.343, 20.248], [2.524, 7.943, 17.873], [4.998, 2.148, 15.155], [9.926, 1.051, 22.135], [9.918, 2.34, 13.977], [4.282, 4.846, 19.507], [8.842, 4.763, 19.426], [2.373, 0.056, 14.068], [-0.064, 5.753, 18.968], [10.003, 8.819, 19.766], [6.467, 8.692, 19.798], [6.426, 4.83, 23.524], [3.562, 2.755, 17.892], [4.678, 8.782, 23.888], [0.862, 3.178, 14.932], [4.678, 7.414, 22.418], [3.558, 10.137, 12.548], [2.922, 3.58, 21.938], [6.426, 6.298, 22.129], [9.93, 3.579, 21.941], [9.926, 4.828, 23.527], [2.924, 1.05, 22.133], [5.029, 1.321, 18.582], [4.673, 3.533, 23.888], [1.179, 8.779, 23.89], [8.078, 2.422, 20.332], [9.925, 6.298, 22.134], [9.088, -0.096, 19.09], [1.178, 3.532, 23.9], [1.175, 0.721, 23.95], [8.176, 0.725, 23.949], [4.698, 7.878, 20.194], [8.172, 5.977, 23.947], [6.433, 3.577, 21.941], [4.677, 0.723, 23.942], [1.278, 2.247, 20.349], [4.677, 2.164, 22.417], [6.434, 8.827, 21.935], [2.805, 8.617, 19.654], [1.175, 7.413, 22.415], [1.175, 5.975, 23.948], [8.177, 7.416, 22.416], [1.366, 3.739, 16.78], [6.451, 0.054, 19.22], [0.977, 6.704, 15.052], [8.474, 3.379, 14.602], [6.622, 5.565, 18.262], [9.926, 10.076, 23.521], [2.897, 3.394, 19.859], [8.192, 7.782, 20.3], [0.939, 1.928, 17.551], [2.928, 6.299, 22.133], [6.428, 10.079, 23.52], [9.928, 8.828, 21.934], [3.673, 10.298, 18.681], [7.027, 4.032, 19.94], [4.522, 2.168, 20.344], [1.175, 2.166, 22.424], [8.178, 2.168, 22.422], [2.925, 10.075, 23.52], [8.181, 3.533, 23.899], [9.956, 7.56, 18.145], [10.237, 5.041, 17.011], [2.925, 4.828, 23.525], [6.43, 1.05, 22.13], [0.351, 0.322, 14.275], [4.678, 5.976, 23.95], [8.18, 8.782, 23.891], [4.741, 4.607, 17.585], [2.925, 8.827, 21.933], [5.113, 6.593, 16.612], [4.567, 8.422, 10.898], [1.999, 0.043, 17.318], [2.973, 4.956, 16.544], [7.975, 3.968, 16.591], [6.212, 3.11, 18.431], [1.455, 4.504, 18.863], [5.815, 0.991, 16.681], [6.767, 8.37, 10.687], [6.849, 8.278, 17.797], [3.083, 7.116, 16.004], [7.674, 1.61, 11.815], [1.182, 9.869, 19.338], [9.645, 7.318, 16.003], [4.055, 6.497, 11.778], [2.386, 9.212, 15.412], [7.766, 6.38, 16.103], [7.805, 0.222, 17.374], [3.127, 6.674, 13.654], [9.929, 1.888, 19.266], [3.166, 1.238, 15.391]]}, "run_times": ["melt and quench of 2 cells with the learned potential PET-MAD, 64 runs (164 atoms): 2,047 to 5,212 s each on 4 vCPUs (AMD EPYC, Intel Xeon).", "r²SCAN relaxation, 128 runs (164 atoms): 135 to 1,045 s each on 16 vCPUs (AMD EPYC, Intel Xeon).", "HSE06 single point, 4 runs (164 atoms): 810 to 1,024 s each on 16 vCPUs (Intel Xeon)."]}